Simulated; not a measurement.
{"formula": "ErZnAsO", "space_group": "P4/nmm", "property": "Seebeck coefficient against doping and temperature", "of": {"carriers": "holes"}, "method": {"name": "Boltzmann equation at a constant relaxation time, on r²SCAN's bands with spin–orbit coupling", "program": "VASP 6.6.1 and BoltzTraP2 26.3.1", "known_error": "In our only tests with gaps over 1 eV in r²SCAN, on three oxides and TiCoSb, whose gaps reach 2.2 eV, it fell short of all 14 measured coefficients, typically by a third."}, "notes": ["The bands are VASP's, with its own PAW files, since our DFT code can't give spin–orbit coupling with the PAW files that we made to hold 4f in the core. So their gap without the coupling can differ from the ground state's.", "BoltzTraP2 interpolated the bands from 438 k-points that symmetry leaves distinct, and misses further points near the edges by about 1 meV.", "Each mass is that of one parabolic band with as many holes and the same conductivity or Seebeck coefficient.", "The values without an axis are for grains of all orientations side by side.", "While one sign of carrier conducts, the coefficient depends on how the relaxation time changes with energy, and not on its length. The second set of values has scattering in proportion to the density of states, which in doped crystals missed measurements by more, nearly always falling short, and sometimes had the wrong sign.", "The highest power factor is sought among the dopings of 10¹⁷ to 10²¹ per cm³ that give the coefficient the carriers' own sign, and leave the Fermi level within 0.5 eV of the gap.", "Doping only moves the Fermi level in the static crystal's bands, which is crude at 10²¹ per cm³. Phonon drag and polarons are left out, and whether the crystal can be so doped or so heated isn't calculated.", "The remaining notes are on the crystal's structure and ground state.", "Er is calculated as trivalent, with its 4f electrons held in the core, so their moment and levels are left out. Its PAW file is pslibrary's, regenerated with an added f projector that was set by agreement with VASP.", "The gap in r²SCAN is typically 20 to 30% too narrow, by our tests."], "structure": {"origin_choice": 2, "cell": {"a": 3.901, "c": 8.821}, "sites": [["Er", "2c", 0.25, 0.25, 0.3799], ["Zn", "2a", 0.75, 0.25, 0], ["As", "2c", 0.25, 0.25, 0.817], ["O", "2b", 0.75, 0.25, 0.5]], "relaxed_in": "r²SCAN", "starting_structure": "a calculated one from the Materials Project"}, "values": {"net_doping_per_cm3": [1e+18, 1e+19, 1e+20, 1e+21], "seebeck_coefficient_microvolt_per_K": {"300 K": [517, 333, 189, 60], "600 K": [662, 464, 275, 104], "900 K": [714, 516, 320, 134]}, "seebeck_coefficient_with_scattering_by_density_of_states_microvolt_per_K": {"300 K": [358, 174, 72, 44], "600 K": [528, 334, 172, 87], "900 K": [627, 431, 249, 119]}, "seebeck_coefficient_by_axis_microvolt_per_K": {"a": {"300 K": [518, 334, 191, 62], "600 K": [665, 468, 278, 106], "900 K": [717, 519, 323, 136]}, "c": {"300 K": [508, 322, 169, 3], "600 K": [614, 416, 222, 23], "900 K": [642, 448, 250, 44]}}, "conductivity_over_relaxation_time_1e18_per_ohm_m_s": {"300 K": [0.062, 0.61, 5.9, 54], "600 K": [0.058, 0.57, 5.7, 53], "900 K": [0.055, 0.55, 5.4, 51]}, "conductivity_over_relaxation_time_by_axis_1e18_per_ohm_m_s": {"a": {"300 K": [0.087, 0.85, 8.2, 79], "600 K": [0.081, 0.81, 8.1, 77], "900 K": [0.079, 0.79, 7.8, 75]}, "c": {"300 K": [0.014, 0.13, 1.2, 6.2], "600 K": [0.01, 0.099, 0.93, 4.9], "900 K": [0.0072, 0.072, 0.68, 3.9]}}, "undoped_seebeck_coefficient_microvolt_per_K": {"900 K": 361}, "undoped_seebeck_coefficient_with_scattering_by_density_of_states_microvolt_per_K": {"900 K": 603}, "undoped_seebeck_coefficient_by_axis_microvolt_per_K": {"a": {"900 K": 460}, "c": {"900 K": -469}}, "undoped_conductivity_over_relaxation_time_1e18_per_ohm_m_s": {"900 K": 0.0023}, "undoped_conductivity_over_relaxation_time_by_axis_1e18_per_ohm_m_s": {"a": {"900 K": 0.003}, "c": {"900 K": 0.00072}}, "undoped_carriers_of_each_sign_per_cm3": {"900 K": 2.8e+16}, "fermi_level_below_the_valence_band_top_eV": {"300 K": [-0.07, 0.0, 0.07, 0.22], "600 K": [-0.23, -0.11, 0.02, 0.21], "900 K": [-0.41, -0.23, -0.05, 0.19]}, "conductivity_mass_in_electron_masses": {"300 K": [0.45, 0.46, 0.48, 0.52], "600 K": [0.49, 0.49, 0.5, 0.53], "900 K": [0.51, 0.51, 0.52, 0.55]}, "seebeck_mass_in_electron_masses": {"300 K": [1.2, 1.3, 1.9, 2.0], "600 K": [1.8, 1.9, 1.9, 1.9], "900 K": [1.8, 1.8, 1.9, 1.7]}, "highest_power_factor_over_relaxation_time_1e10_W_per_m_K2_s": {"300 K": 26, "600 K": 64, "900 K": 96}, "doping_at_that_power_factor_per_cm3": {"300 K": 3e+20, "600 K": 5e+20, "900 K": 7e+20}, "seebeck_coefficient_at_that_power_factor_microvolt_per_K": {"300 K": 125, "600 K": 149, "900 K": 164}, "gap_of_these_bands_eV": 1.45}, "ground_state": {"method": "r²SCAN", "program": "our DFT code", "energy_above_hull_meV_per_atom": 0, "magnetic_order_without_4f_moments": "none"}, "notes_on_the_results": {"notes": ["The bands have a gap of 1.45 eV, against a gap of 1.55 eV without spin–orbit coupling. The 4f electrons of Er are held in the core. That leaves out their moments, which would scatter the carriers, and their levels, which may lie in the gap and trap them.", "Within 0.3 eV of their top, the valence bands have maxima at Γ (one valley) and at Γ (one valley, 0.18 eV lower).", "The undoped values hang on the gap, and the coefficient above all on the assumption that electrons and holes have the same relaxation time. At 900 K they hold only for a perfect crystal, since a real one's defects can outnumber so few carriers. At 300 and 600 K the gap is too wide for the sums to give them."]}, "run_times": {"this_property": ["VASP, r²SCAN single point, 2 runs (8 atoms): 42 s (32 k-points, light settings) and 2.5 min (144 k-points) on 4 vCPUs (AMD EPYC).", "VASP, r²SCAN single point with band energies (8 atoms, 64 k-points, bands at 74 k-points): 5.2 min on 4 vCPUs (Intel Xeon).", "VASP, r²SCAN+SOC single point with band energies, 4 runs (8 atoms, 64 k-points): from 7.8 min (bands at 40 k-points) to 32 min (bands at 231 k-points) on 16 vCPUs, summing to 65 min.", "BoltzTraP2, band interpolation and Boltzmann transport (8 atoms, 14 bands, 438 irreducible k-points): 16 s on 4 vCPUs (Intel Xeon).", "BoltzTraP2, band interpolation and search for valleys (8 atoms, 14 bands, 438 irreducible k-points): 18 s on 4 vCPUs (Intel Xeon).", "Together these used 18 vCPU-hours."]}}